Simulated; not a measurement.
{"formula": "Cu6Zn2Sn", "space_group": "C2/m", "property": "orbital make-up of the electronic states", "method": {"name": "r²SCAN, with Löwdin's projections of the states", "program": "our DFT code", "known_error": "In our tests on 61 crystals, our DFT code and VASP agreed within 0.05 eV on a centre and 1 point on a share nine times in ten, but another choice of orbitals often changes a share by 10 to 60% of itself, and typically moves a centre by 0.1 eV, or by 0.3 for an early metal's d and 0.7 for a metal's p."}, "notes": ["Our DFT code projects the states on free atoms' orbitals, made orthogonal by Löwdin's method, and our own script averages over energy, so counts and shares are approximate.", "A shell's centre is the mean energy of the middle 80% of its filled states, over all its element's atoms, and its marks are the means around their 10% and 90% points. Its count includes its share of the bonds, so a formally empty shell has one too.", "In our tests against measurement (in arXiv:1505.05245 and arXiv:2007.11150), r²SCAN put the d states of Zn and Cd 1.6 to 3.2 eV too high.", "Energies are from the Fermi level, and states are counted down to −12 eV, or −17 for Zn 3d, Sn 5s and Sn 5p. A shell may have gaps between its marks, so its centre is a mean and needn't be a level. Weight in a distant band can pull a mark far out, and the centre too.", "Densities of states are of both spins, and are converged to about 5%, except beside narrow peaks and in dips. Those at the Fermi level are averaged over about 0.1 eV, so beside a steep edge they take in its tail.", "These states are calculated without spin–orbit coupling, which would split Sn 5p.", "The remaining notes are on the crystal's structure and ground state.", "r²SCAN puts grey tin, the reference for Sn, about 0.1 eV per atom too far below white tin, the metal (against the real difference in Mehl et al., arXiv:2010.07168). So a metal's formation energy can be about 0.1 eV too high for each Sn atom, as our fit to measured intermetallics also finds, with a wide scatter. That changes its energy above the hull only where elemental Sn is a competing phase."], "caution": "Some of these results are doubtful; see the notes after them.", "structure": {"cell": {"a": 8.143, "b": 3.769, "c": 8.065, "beta": 106.19}, "sites": [["Cu", "4i", 0.0036, 0, 0.345], ["Cu", "4i", 0.3355, 0, 0.1317], ["Cu", "4i", 0.3385, 0, 0.4469], ["Zn", "4i", 0.3207, 0, 0.7469], ["Sn", "2a", 0, 0, 0]], "relaxed_in": "r²SCAN", "starting_structure": "a calculated one from the Alexandria database"}, "values": {"filled_shells": {"Cu 3d": {"electrons_per_atom": 9.8, "centre_eV": -3.3, "lower_mark_eV": -4.5, "upper_mark_eV": -2.2}, "Zn 3d": {"electrons_per_atom": 10.0, "centre_eV": -7.86, "lower_mark_eV": -8.0, "upper_mark_eV": -7.3}, "Sn 5s": {"electrons_per_atom": 1.6, "centre_eV": -8.12, "lower_mark_eV": -10.9, "upper_mark_eV": -2.0}, "Sn 5p": {"electrons_per_atom": 3.6, "centre_eV": -4.04, "lower_mark_eV": -7.8, "upper_mark_eV": -0.7}}, "states_at_the_fermi_level_per_eV_per_atom": 0.25, "mean_states_per_eV_per_atom_in_ranges_from_the_fermi_level": {"−1.5 to 0 eV": 0.32, "−0.3 to 0 eV": 0.26, "0 to 0.3 eV": 0.24, "0 to 1.5 eV": 0.25}, "shares_at_the_fermi_level_percent": {"Cu 3d": 21, "Sn 5p": 19, "Sn 5s": 3, "Zn 3d": 1, "the rest": 58}, "states_at_the_fermi_level_per_eV_per_atom_of_its_element": {"Cu 3d": 0.076, "Zn 3d": 0.008, "Sn 5s": 0.056, "Sn 5p": 0.41}}, "ground_state": {"method": "r²SCAN", "program": "our DFT code", "energy_above_hull_meV_per_atom": 79, "magnetic_order": "none"}, "notes_on_the_results": {"notes": ["Within 1.5 eV of the Fermi level the density of states, per eV and atom and averaged over about 0.1 eV, is highest (0.47) at the lower end of that range. Within 1.5 eV of the Fermi level it is lowest (0.23) at +0.30 eV.", "The rest of the states lies in shells that aren't named, such as most elements' outer s, or in no orbital, as between the atoms. At the Fermi level it is so large that the named shells are a poor description. Most metals' empty p shells aren't projected on, so their neighbours' counts and shares take in part of that weight."]}, "run_times": {"this_property": ["Our DFT code, r²SCAN single point with density of states (9 atoms, 605 k-points, 3,249-point k-mesh for the density of states): 35 s on 16 vCPUs (AMD EPYC)."]}}